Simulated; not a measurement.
{"formula": "Bi2Nb3Se6", "space_group": "P6_3/mcm", "property": "optical response and colour of a metal", "method": {"name": "r²SCAN+rVV10", "program": "dft", "known_error": "In our tests on 21 metals, its reflectance near 633 nm missed the measured one by 4 percentage points in the median, but by 19 to 28 in copper, TiN and AuAl₂, and in an earlier test by 38 in VN."}, "notes": ["The spectrum is that of independent particles, without local fields or spin–orbit coupling. The free electrons' damping isn't calculated, but taken as 0.1 eV. The transitions between bands are smeared by 0.1 eV, and their lifetimes, which would smooth peaks and dips, are left out.", "A reflectance is a flat surface's at normal incidence, and the colour is that of its mirror reflection in daylight. They and ε are means over polarisations. The film is free-standing and has that mean ε, and the sunlight is AM1.5G. The sphere is far smaller than the wavelength, and a value for a range is a mean over photon energy. The dip is the lowest clear local minimum from 390 to 750 nm, and its place is only rough.", "The lowest plasmon is taken as the first energy at which ε₁ rises through zero with an ε₂ under 2, or under 5 if that zero is sharp. The strongest peak of energy loss can lie far higher. Over 8 eV ε₁ often grazes zero, so the plasmon can be many eV wide, and another zero could have counted. Its energy hasn't been tested against measurement."], "values": {"unscreened_plasma_energy_of_free_electrons_eV": 2.1, "polarisation_of_plasmon_and_onset": "none, as they are those of the mean ε", "lowest_plasmon_eV": 19.3, "interband_onset_eV": null, "reflectance_percent": {"450 nm": 39, "550 nm": 39, "633 nm": 39, "650 nm": 39}, "permittivity_at_633_nm": {"ε1": 9.0, "ε2": 11}, "dip_in_reflectance": {"wavelength_nm": 600, "reflectance_percent": 38}, "interband_ε2": {"0.5 eV": 7.3, "0.75 eV": 5.7, "1 eV": 10, "1.25 eV": 9.0, "1.5 eV": 12, "2 eV": 11, "3 eV": 13, "5 eV": 9.8}, "colour_CIELAB": {"L*": 68, "a*": 0, "b*": -1, "C*": 1}, "sunlight_absorbed_by_an_opaque_piece_percent": 60, "daylight_through_a_10_nm_film_percent": 36, "width_of_hyperbolic_range_eV": 0.0, "absorption_of_a_small_sphere_in_water_um2_per_um3": {"400 to 700 nm": 11, "700 to 1350 nm": 4.2}, "mean_interband_ε2_from_800_to_2500_nm": 8.7}, "structure": {"cell": {"a": 5.947, "c": 18.15}, "sites": [["Bi", "4d", "1/3", "2/3", 0], ["Nb", "6g", 0.3235, 0, 0.25], ["Se", "4e", 0, 0, 0.1549], ["Se", "8h", "1/3", "2/3", 0.1602]], "relaxed_in": "r²SCAN+rVV10", "starting_structure": "a guess, made by putting other elements into another crystal's structure, and relaxing or resizing it with learned potentials"}, "ground_state": {"method": "r²SCAN+rVV10", "program": "dft", "energy_above_hull_meV_per_atom": 10, "magnetic_order": "none"}, "notes_on_the_results": {"notes": ["The mean ε₁ first rises through zero at 0.53 eV, but with an ε₂ of 9.7 that is too damped to count as a plasmon. The lowest zero that is sharp, or has little loss, is the plasmon at 19.30 eV. By axis, the lowest plasmons are: none under 8 eV (a zero at 0.52 eV is too damped) across c and 0.55 eV along c.", "Up to 8 eV, the mean ε₂ of the transitions between bands has local peaks of 14 at 1.7 eV, 13 at 3.1 eV and 14 at 4.3 eV. It is already over 1 at 0.3 eV, the lowest energy that is looked at, so no onset is given. A clear window, in which it stays under 1 just above the plasmon, is looked for only where the plasmon lies under 5 eV.", "At 633 nm, depending on the polarisation, it reflects 38% across c and 40% along c, a contrast of 2 points.", "Between 0.5 and 5 eV, a small sphere of it in water absorbs with its most prominent peak at 3.64 eV, where its cross-section for each volume is 37 μm² per μm³ and ε is −0.59 + 6.9i for the polarisation that absorbs most. By 5 eV that cross-section has risen further, to 51. The sphere's plasmon needs ε₁ near −3.5 and a small ε₂.", "From 4.61 eV to 5.23 eV, ε₁ is negative for one polarisation and positive for another, and that is the widest of several such stretches. But to count as hyperbolic it has to be larger in size than ε₂ in both, and no such range is 0.05 eV wide. Within that stretch it comes nearest at 4.92 eV, where ε is −1.0 + 8.5i across c and 2.7 + 14i along c."]}, "run_times": {"this_property": ["r²SCAN+rVV10 single point with independent-particle optics (22 atoms, 192 k-points, 349 bands, k·p interpolation between the k-points): 3.8 min on 16 vCPUs (Intel Xeon)."]}}